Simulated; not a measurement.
{"formula": "Sr2MgUO6", "space_group": "P2_1/c", "property": "point defect", "of": {"defect": "interstitial H"}, "method": {"name": "r²SCAN supercell at one k-point, searched from several starting structures in PBEsol, corrected for its size, and set against HSE06's band edges", "program": "VASP 6.6.1, with our DFT code for the band edges and the permittivity, and pydefect 0.10.1 for the correction"}, "notes": ["Charges from +1 to −1 were calculated, in a supercell of 80 atoms whose images lie 11.6 Å apart. There, at one mean-value k-point, away from Γ, VASP relaxed eleven defect structures with PBEsol, and then, with r²SCAN, the best at each charge that the defect held. A relaxation stops, often at its first step in the second functional, once it is predicted to gain under 4 meV more in the first or 8 meV in the second, and that gain is counted. One that runs out of steps may have up to 50 meV left. The size correction (after Kumagai and Oba) uses a static permittivity of 13.3 to 14.7 by axis.", "The band edges are HSE06's, by our DFT code, 4.0 eV apart. Aligned by the mean electrostatic potential, HSE06's valence-band top lies 0.78 eV below r²SCAN's, and its conduction-band bottom 0.87 eV above r²SCAN's, whose gap is 2.38 eV with the supercell's settings. These values leave out spin–orbit coupling, which narrows the ground state's gap by 0.29 eV. Unless it is said below, a deep level stays put while those edges move, so its depth changes by that edge's shift.", "Only its likeliest places were calculated, so a lower one may have been missed. Only the nearest neighbours are listed, so longer bonds may be left out.", "The remaining notes are on the crystal's structure and ground state.", "Where empty 5f levels set the gap, that in r²SCAN can be far narrower than a hybrid functional's, and we haven't tested it against measurement.", "With spin–orbit coupling a gap in r²SCAN is usually too narrow, so it needn't be nearer the real one than the gap without."], "caution": "Some of these results are doubtful; see the notes after them.", "structure": {"cell": {"a": 5.789, "b": 5.823, "c": 10.009, "beta": 125.16}, "sites": [["Sr", "4e", 0.2412, 0.0332, 0.7487], ["Mg", "2a", 0, 0, 0], ["U", "2d", 0.5, 0, 0.5], ["O", "4e", 0.1779, 0.2122, 0.462], ["O", "4e", 0.2468, 0.7167, 0.4592], ["O", "4e", 0.3268, 0.0186, 0.2518]], "relaxed_in": "r²SCAN", "starting_structure": "a calculated one from the Materials Project"}, "values": {"stable_charges": null, "transition_levels": null, "formation_energy_with_fermi_level_at_valence_band_top_eV": null, "formation_energy_with_fermi_level_in_mid_gap_eV": null}, "ground_state": {"method": "r²SCAN", "program": "our DFT code", "energy_above_hull_meV_per_atom": 9, "magnetic_order": "none"}, "notes_on_the_results": {"notes": ["The defect's levels aren't settled, since at a charge of 0 a run didn't finish or didn't settle.", "The study goes on without counting those runs of the defect, so none of the numbers below is settled. As the Fermi level rises through the gap, the defect's charge goes from +1 to 0. (+1/0) lies 2.82 eV above the valence-band top and 1.21 eV below the conduction-band bottom. A missing state could only deepen the donor level.", "At a charge of +1, it has 1 O at 0.99 Å. At a charge of 0, with one unpaired electron and 84% of the atoms' spin on one U, it has 1 O at 0.97 Å.", "Formation energy, not settled: 0.39 eV with the Fermi level in mid-gap (−1.63 eV at the valence-band top and 1.20 eV at the conduction-band bottom), under the conditions of growth that favour the defect most, with a chemical potential, counted from the element at 0 K, of −0.71 eV for H, in equilibrium with H₂ gas at 1000 K and 1 bar. Steam and other gaseous compounds are counted only as solids at 0 K, so in a crystal that hydrogen reduces easily the true energy is higher. Where the energy is below zero, the defect would form until it had moved the Fermi level. From H₂ gas at 1000 K and 1 bar, whatever else that would form, H⁺ costs −1.63 eV with the Fermi level at the valence-band top.", "At a charge of 0 the defect can capture a hole from the valence-band top, which frees 2.82 eV. Its luminescence isn't settled, since its levels aren't, so these numbers are only for information. The atoms then move, by 1.6 amu^½ Å in mass-weighted distance, and give 0.80 eV to phonons, so the emission peaks at 2.02 eV. Of that relaxation, 0.31 eV is the correction for the cell's size, mostly for the ions' polarisation beyond it. The motion and its forces are only those within the cell. By the forces that set off that motion, the phonons' mean energy is 80 meV, and so the Huang–Rhys factor is 10. That makes the band 0.59 eV wide at half its height in the cold, and 0.62 eV at 300 K. The two states' parabolas cross 1.3 eV up, which is the classical barrier to capture without light. Any error in HSE06's gap passes into these energies.", "At a charge of 0 at least one starting structure didn't settle, or rearranged the whole cell, and is left out. Much of the conduction-band bottom lies on U, whose 5f levels r²SCAN misplaces, so the defect's levels are less sure than usual."], "on_the_method": {"known_error": "This sort of defect wasn't checked systematically, but donors' levels deeper than 0.1 eV were 0.4 eV from measured ones on average, and anion vacancies' 0.6 eV; formation energies were 0.5 eV off for Schottky and Frenkel pairs, nearly all in halides, and a like calculation of neutral oxygen vacancies was 0.8 eV off."}}, "run_times": {"this_property": ["Our DFT code, r²SCAN single point (20 atoms, 36 k-points): 13 s on 4 vCPUs (AMD EPYC).", "Our DFT code, HSE06 single point with band energies (20 atoms, 36 k-points, bands at 5 k-points): 2.4 min on 16 vCPUs (AMD EPYC).", "Our DFT code, r²SCAN single point with band energies (20 atoms, 64 k-points, bands at 4 k-points): 20 s on 4 vCPUs (Intel Xeon 6975P-C).", "Our DFT code, r²SCAN DFPT Γ-point phonons, permittivity and Born charges with their ground state (20 atoms, 60 k-points, 96-point k-mesh for the field's response in a reduced basis): 82 min on 4 vCPUs (Intel Xeon Platinum 8259CL).", "pydefect, finite-size charge corrections, 13 runs: 2 to 3 s each on 4 vCPUs, summing to 27 s.", "Its runs, timed or not, include those on the perfect crystal, and any on an element, but not those behind its hull of competing phases."]}}